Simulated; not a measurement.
{"material": "amorphous Zr₀.₉Si₀.₁O₂ on GaN", "family": "amorphous insulators on GaN and silicon carbide", "design": {"channel": "GaN", "host": "Zr", "guest": "Si", "share": 0.1, "nitrogen": 0}, "what": "one periodic stack of amorphous Zr₀.₉Si₀.₁O₂ and GaN(0001), with two interfaces", "formula": "Ga120Zr32H18N120O81Si4", "method": "Quenched from the melt with the learned potential PET-MAD, and partly relaxed in r²SCAN with the channel's inner planes held. The barriers use this stack's line-up, HSE06 edges for the channel, and dielectric-dependent PBE0 edges for the vibrating glass. The channel is two mirrored halves, whose backs are capped with hydrogen and face each other across a gap.", "check_against_measurements": {"summary": "Barriers for holes were compared with 18 photoemission values from three groups, mostly of simple oxides on GaN. A change of insulator within one group's values was 0.63 eV off, against 1.03 eV for predicting no change, but among the metal oxides alone it was hardly better than predicting no change. Barriers for electrons failed the same check (1.6 eV off, no better than no change), and oxynitrides, the interface's own dipole and the other properties are unchecked.", "properties": {"barrier for holes": {"bar": "missed, with an error in a change of 0.63 eV, where 0.5 was allowed and predicting no change gives 1.03", "least_change_taken_as_resolved": "0.65 eV"}}, "failed": {"barrier for electrons": "an error in a change of 1.63 eV, against a bar of 0.50 and 1.60 for predicting no change"}}, "known_limit": "Against 12 measured cases on GaN and SiC, ten of this method's conduction edges were within about 0.8 eV, as often high as low. MgO's was about 3 eV too low, and that of an oxide of Al and Ti 1.5 eV too high. So a change in the barrier for electrons between insulators was no better than predicting none.", "caveats": ["By our own rule, a cell is partly crystallised if its cations' strongest Bragg peak is over half a perfect crystal's. Glassy ones have 0.15 to 0.4 of it, and some lie between.", "The hybrid's gaps of these glasses can miss those of real films by about 2 eV either way. Silica's is 9.9 eV against a measured 8.9 (Afanas'ev and Stesmans, 2000), and MgO's barriers on GaN are 2.3 eV for holes and 0.1 for electrons, against a measured 1.2 and 2.8 (Supardan and colleagues, 2019)."], "against_photoemission": "This very pair wasn't compared. In the check's ZrO₂ on GaN, the insulator's conduction edge over the channel's valence edge is 0.32 eV below one group's measured value, and the barrier for holes is 0.75 eV above one group's measured value. This design may miss by another amount.", "quench_ps": 13.8, "partly_crystallised": false, "strongest_bragg_peak_of_the_cations": 0.312, "barriers_ev": {"electrons": 1.476, "holes": 1.068}, "r2scan_gap_at_one_k_point_ev": 2.43, "largest_force_left_ev_angstrom": 0.149, "structure_from_learned_potential": {"lattice_angstrom": [[9.567, 5.524, 0.0], [-9.567, 5.524, 0.0], [0.0, 0.0, 45.134]], "sites_fractional": [["Ga", 0.001, 0.5032, 0.6222], ["Ga", 0.169, 0.8353, 0.6208], ["Ga", 0.0152, 0.0124, 0.6267], ["Ga", 0.1712, 0.3436, 0.6202], ["Ga", 0.3402, 0.6782, 0.6211], ["Ga", 0.3371, 0.1722, 0.6242], ["Ga", 0.5057, 0.51, 0.622], ["Ga", 0.6773, 0.8409, 0.6201], ["Ga", 0.5041, 0.0093, 0.6178], ["Ga", 0.6714, 0.3396, 0.6201], ["Ga", 0.838, 0.671, 0.6216], ["Ga", 0.84, 0.173, 0.6213], ["N", 0.1688, 0.6673, 0.6071], ["N", 0.3344, 0.0062, 0.6074], ["N", 0.1756, 0.1768, 0.6085], ["N", 0.34, 0.5104, 0.6071], ["N", 0.5089, 0.843, 0.607], ["N", 0.5022, 0.3393, 0.6085], ["N", 0.673, 0.6727, 0.6069], ["N", 0.8464, 0.0075, 0.6086], ["N", 0.6733, 0.1741, 0.6064], ["N", 0.8365, 0.5051, 0.6071], ["N", 0.0033, 0.8408, 0.6089], ["N", 0.0036, 0.34, 0.6065], ["Ga", 0.1665, 0.6658, 0.5641], ["Ga", 0.3326, 0.0011, 0.564], ["Ga", 0.1676, 0.1673, 0.5649], ["Ga", 0.3343, 0.5014, 0.5641], ["Ga", 0.501, 0.8338, 0.5636], ["Ga", 0.4993, 0.3338, 0.5647], ["Ga", 0.6674, 0.6669, 0.5639], ["Ga", 0.8365, 0.0015, 0.5649], ["Ga", 0.6686, 0.1682, 0.5634], ["Ga", 0.8342, 0.501, 0.564], ["Ga", 0.9999, 0.8349, 0.565], ["Ga", 0.0005, 0.3346, 0.5639], ["N", 0.0, 0.5, 0.5499], ["N", 0.1667, 0.8333, 0.5499], ["N", 0.0, 0.0, 0.5499], ["N", 0.1667, 0.3333, 0.5499], ["N", 0.3333, 0.6667, 0.5499], ["N", 0.3333, 0.1667, 0.5499], ["N", 0.5, 0.5, 0.5499], ["N", 0.6667, 0.8333, 0.5499], ["N", 0.5, 0.0, 0.5499], ["N", 0.6667, 0.3333, 0.5499], ["N", 0.8333, 0.6667, 0.5499], ["N", 0.8333, 0.1667, 0.5499], ["Ga", 0.0, 0.5, 0.5066], ["Ga", 0.1667, 0.8333, 0.5066], ["Ga", 0.0, 0.0, 0.5066], ["Ga", 0.1667, 0.3333, 0.5066], ["Ga", 0.3333, 0.6667, 0.5066], ["Ga", 0.3333, 0.1667, 0.5066], ["Ga", 0.5, 0.5, 0.5066], ["Ga", 0.6667, 0.8333, 0.5066], ["Ga", 0.5, 0.0, 0.5066], ["Ga", 0.6667, 0.3333, 0.5066], ["Ga", 0.8333, 0.6667, 0.5066], ["Ga", 0.8333, 0.1667, 0.5066], ["N", 0.1667, 0.6667, 0.4924], ["N", 0.3333, 1.0, 0.4924], ["N", 0.1667, 0.1667, 0.4924], ["N", 0.3333, 0.5, 0.4924], ["N", 0.5, 0.8333, 0.4924], ["N", 0.5, 0.3333, 0.4924], ["N", 0.6667, 0.6667, 0.4924], ["N", 0.8333, 1.0, 0.4924], ["N", 0.6667, 0.1667, 0.4924], ["N", 0.8333, 0.5, 0.4924], ["N", 0.0, 0.8333, 0.4924], ["N", 1.0, 0.3333, 0.4924], ["Ga", 0.1667, 0.6667, 0.449], ["Ga", 0.3333, 1.0, 0.449], ["Ga", 0.1667, 0.1667, 0.449], ["Ga", 0.3333, 0.5, 0.449], ["Ga", 0.5, 0.8333, 0.449], ["Ga", 0.5, 0.3333, 0.449], ["Ga", 0.6667, 0.6667, 0.449], ["Ga", 0.8333, 1.0, 0.449], ["Ga", 0.6667, 0.1667, 0.449], ["Ga", 0.8333, 0.5, 0.449], ["Ga", 0.0, 0.8333, 0.449], ["Ga", 1.0, 0.3333, 0.449], ["N", 0.0, 0.5, 0.4348], ["N", 0.1667, 0.8333, 0.4348], ["N", 0.0, 0.0, 0.4348], ["N", 0.1667, 0.3333, 0.4348], ["N", 0.3333, 0.6667, 0.4348], ["N", 0.3333, 0.1667, 0.4348], ["N", 0.5, 0.5, 0.4348], ["N", 0.6667, 0.8333, 0.4348], ["N", 0.5, 0.0, 0.4348], ["N", 0.6667, 0.3333, 0.4348], ["N", 0.8333, 0.6667, 0.4348], ["N", 0.8333, 0.1667, 0.4348], ["Ga", 0.0, 0.5, 0.3915], ["Ga", 0.1667, 0.8333, 0.3915], ["Ga", 0.0, 0.0, 0.3915], ["Ga", 0.1667, 0.3333, 0.3915], ["Ga", 0.3333, 0.6667, 0.3915], ["Ga", 0.3333, 0.1667, 0.3915], ["Ga", 0.5, 0.5, 0.3915], ["Ga", 0.6667, 0.8333, 0.3915], ["Ga", 0.5, 0.0, 0.3915], ["Ga", 0.6667, 0.3333, 0.3915], ["Ga", 0.8333, 0.6667, 0.3915], ["Ga", 0.8333, 0.1667, 0.3915], ["N", 0.1667, 0.6667, 0.3773], ["N", 0.3333, 1.0, 0.3773], ["N", 0.1667, 0.1667, 0.3773], ["N", 0.3333, 0.5, 0.3773], ["N", 0.5, 0.8333, 0.3773], ["N", 0.5, 0.3333, 0.3773], ["N", 0.6667, 0.6667, 0.3773], ["N", 0.8333, 1.0, 0.3773], ["N", 0.6667, 0.1667, 0.3773], ["N", 0.8333, 0.5, 0.3773], ["N", 0.0, 0.8333, 0.3773], ["N", 1.0, 0.3333, 0.3773], ["H", 0.3333, 1.0, 0.3547], ["H", 0.1667, 0.1667, 0.3547], ["H", 0.3333, 0.5, 0.3547], ["H", 0.5, 0.8333, 0.3547], ["H", 0.6667, 0.6667, 0.3547], ["H", 0.6667, 0.1667, 0.3547], ["H", 0.8333, 0.5, 0.3547], ["H", 0.0, 0.8333, 0.3547], ["H", 1.0, 0.3333, 0.3547], ["Ga", 0.992, 0.4904, 0.9986], ["Ga", 0.1634, 0.8337, 0.9983], ["Ga", 0.9983, 0.999, 0.0029], ["Ga", 0.162, 0.331, 0.9993], ["Ga", 0.3294, 0.6662, 0.0003], ["Ga", 0.3325, 0.165, 0.998], ["Ga", 0.4996, 0.4984, 0.0004], ["Ga", 0.6615, 0.8291, 0.003], ["Ga", 0.4951, 0.9976, 0.9979], ["Ga", 0.6658, 0.3313, 0.9987], ["Ga", 0.8318, 0.6638, 0.0016], ["Ga", 0.8315, 0.1604, 0.0007], ["N", 0.1592, 0.6626, 0.0123], ["N", 0.3306, 0.9988, 0.0136], ["N", 0.1685, 0.1676, 0.0138], ["N", 0.3312, 0.4987, 0.0132], ["N", 0.4952, 0.8337, 0.0145], ["N", 0.4979, 0.3305, 0.0133], ["N", 0.6641, 0.6633, 0.0155], ["N", 0.8297, 0.9953, 0.0156], ["N", 0.6638, 0.1632, 0.0126], ["N", 0.8301, 0.4948, 0.0143], ["N", 0.9989, 0.831, 0.0146], ["N", 0.9965, 0.3289, 0.0153], ["Ga", 0.1649, 0.666, 0.0565], ["Ga", 0.3331, 0.0001, 0.0568], ["Ga", 0.1681, 0.1677, 0.0572], ["Ga", 0.333, 0.4997, 0.057], ["Ga", 0.4991, 0.8342, 0.0576], ["Ga", 0.4998, 0.3326, 0.0569], ["Ga", 0.6664, 0.6658, 0.0581], ["Ga", 0.8331, 1.0, 0.0583], ["Ga", 0.6661, 0.1662, 0.0567], ["Ga", 0.8331, 0.4985, 0.0573], ["Ga", 0.0005, 0.8328, 0.0577], ["Ga", 0.9998, 0.3331, 0.0576], ["N", 0.0, 0.5, 0.0717], ["N", 0.1667, 0.8333, 0.0717], ["N", 0.0, 0.0, 0.0717], ["N", 0.1667, 0.3333, 0.0717], ["N", 0.3333, 0.6667, 0.0717], ["N", 0.3333, 0.1667, 0.0717], ["N", 0.5, 0.5, 0.0717], ["N", 0.6667, 0.8333, 0.0717], ["N", 0.5, 0.0, 0.0717], ["N", 0.6667, 0.3333, 0.0717], ["N", 0.8333, 0.6667, 0.0717], ["N", 0.8333, 0.1667, 0.0717], ["Ga", 0.0, 0.5, 0.1151], ["Ga", 0.1667, 0.8333, 0.1151], ["Ga", 0.0, 0.0, 0.1151], ["Ga", 0.1667, 0.3333, 0.1151], ["Ga", 0.3333, 0.6667, 0.1151], ["Ga", 0.3333, 0.1667, 0.1151], ["Ga", 0.5, 0.5, 0.1151], ["Ga", 0.6667, 0.8333, 0.1151], ["Ga", 0.5, 0.0, 0.1151], ["Ga", 0.6667, 0.3333, 0.1151], ["Ga", 0.8333, 0.6667, 0.1151], ["Ga", 0.8333, 0.1667, 0.1151], ["N", 0.1667, 0.6667, 0.1293], ["N", 0.3333, 1.0, 0.1293], ["N", 0.1667, 0.1667, 0.1293], ["N", 0.3333, 0.5, 0.1293], ["N", 0.5, 0.8333, 0.1293], ["N", 0.5, 0.3333, 0.1293], ["N", 0.6667, 0.6667, 0.1293], ["N", 0.8333, 1.0, 0.1293], ["N", 0.6667, 0.1667, 0.1293], ["N", 0.8333, 0.5, 0.1293], ["N", 0.0, 0.8333, 0.1293], ["N", 1.0, 0.3333, 0.1293], ["Ga", 0.1667, 0.6667, 0.1726], ["Ga", 0.3333, 1.0, 0.1726], ["Ga", 0.1667, 0.1667, 0.1726], ["Ga", 0.3333, 0.5, 0.1726], ["Ga", 0.5, 0.8333, 0.1726], ["Ga", 0.5, 0.3333, 0.1726], ["Ga", 0.6667, 0.6667, 0.1726], ["Ga", 0.8333, 1.0, 0.1726], ["Ga", 0.6667, 0.1667, 0.1726], ["Ga", 0.8333, 0.5, 0.1726], ["Ga", 0.0, 0.8333, 0.1726], ["Ga", 1.0, 0.3333, 0.1726], ["N", 0.0, 0.5, 0.1868], ["N", 0.1667, 0.8333, 0.1868], ["N", 0.0, 0.0, 0.1868], ["N", 0.1667, 0.3333, 0.1868], ["N", 0.3333, 0.6667, 0.1868], ["N", 0.3333, 0.1667, 0.1868], ["N", 0.5, 0.5, 0.1868], ["N", 0.6667, 0.8333, 0.1868], ["N", 0.5, 0.0, 0.1868], ["N", 0.6667, 0.3333, 0.1868], ["N", 0.8333, 0.6667, 0.1868], ["N", 0.8333, 0.1667, 0.1868], ["Ga", 0.0, 0.5, 0.2302], ["Ga", 0.1667, 0.8333, 0.2302], ["Ga", 0.0, 0.0, 0.2302], ["Ga", 0.1667, 0.3333, 0.2302], ["Ga", 0.3333, 0.6667, 0.2302], ["Ga", 0.3333, 0.1667, 0.2302], ["Ga", 0.5, 0.5, 0.2302], ["Ga", 0.6667, 0.8333, 0.2302], ["Ga", 0.5, 0.0, 0.2302], ["Ga", 0.6667, 0.3333, 0.2302], ["Ga", 0.8333, 0.6667, 0.2302], ["Ga", 0.8333, 0.1667, 0.2302], ["N", 0.1667, 0.6667, 0.2444], ["N", 0.3333, 1.0, 0.2444], ["N", 0.1667, 0.1667, 0.2444], ["N", 0.3333, 0.5, 0.2444], ["N", 0.5, 0.8333, 0.2444], ["N", 0.5, 0.3333, 0.2444], ["N", 0.6667, 0.6667, 0.2444], ["N", 0.8333, 1.0, 0.2444], ["N", 0.6667, 0.1667, 0.2444], ["N", 0.8333, 0.5, 0.2444], ["N", 0.0, 0.8333, 0.2444], ["N", 1.0, 0.3333, 0.2444], ["H", 0.3333, 1.0, 0.267], ["H", 0.1667, 0.1667, 0.267], ["H", 0.3333, 0.5, 0.267], ["H", 0.5, 0.8333, 0.267], ["H", 0.6667, 0.6667, 0.267], ["H", 0.6667, 0.1667, 0.267], ["H", 0.8333, 0.5, 0.267], ["H", 0.0, 0.8333, 0.267], ["H", 1.0, 0.3333, 0.267], ["O", 0.8198, 0.6394, 0.9618], ["O", 0.3006, 0.6332, 0.8382], ["O", 0.3216, 0.3415, 0.7815], ["Zr", 0.0023, 0.8122, 0.7418], ["Si", 0.197, 0.6815, 0.8517], ["Zr", 0.609, 0.1765, 0.8107], ["O", 0.3386, 0.7281, 0.7794], ["O", 0.5279, 0.0012, 0.7687], ["Zr", 0.7712, 0.5039, 0.8], ["O", 0.5245, 0.7052, 0.708], ["O", 0.0522, 0.5538, 0.863], ["O", 0.3101, 0.0028, 0.9089], ["Zr", 0.4687, 0.4144, 0.7457], ["Zr", 0.7242, 0.8963, 0.8144], ["O", 0.968, 0.3151, 0.9121], ["O", 0.8599, 0.6526, 0.8348], ["O", 0.3746, 0.172, 0.6664], ["Zr", 0.004, 0.8373, 0.8137], ["O", 0.1298, 0.4318, 0.7942], ["O", 0.1782, 0.861, 0.9574], ["O", 0.8279, 0.5556, 0.9004], ["O", 0.4442, 0.9938, 0.8322], ["O", 0.839, 0.824, 0.7207], ["O", 0.6567, 0.5109, 0.7125], ["Zr", 0.4845, 0.6556, 0.935], ["O", 0.9801, 0.6469, 0.7157], ["O", 0.9508, 0.4261, 0.9595], ["Si", 0.9802, 0.3, 0.9476], ["Zr", 0.6879, 0.6852, 0.6893], ["Zr", 0.8206, 0.4879, 0.692], ["O", 0.5496, 0.1631, 0.7095], ["O", 0.8672, 0.1749, 0.7634], ["O", 0.7322, 0.0843, 0.8156], ["O", 0.2808, 0.792, 0.879], ["O", 0.1243, 0.1335, 0.9017], ["O", 0.8554, 0.1483, 0.9601], ["Zr", 0.6801, 0.5148, 0.9342], ["Zr", 0.1836, 0.1309, 0.7035], ["Zr", 0.4845, 0.3715, 0.8604], ["O", 0.3158, 0.3637, 0.7087], ["O", 0.6871, 0.9946, 0.7181], ["O", 0.9978, 0.9968, 0.9618], ["Zr", 0.8203, 0.9102, 0.9349], ["O", 0.5505, 0.7127, 0.8149], ["Si", 0.618, 0.9633, 0.8922], ["O", 0.0088, 0.2085, 0.8399], ["O", 0.1838, 0.7862, 0.827], ["O", 0.1705, 0.5396, 0.7043], ["O", 0.1341, 0.0584, 0.817], ["O", 0.0744, 0.0402, 0.7454], ["O", 0.1717, 0.806, 0.6597], ["O", 0.6057, 0.8797, 0.8609], ["O", 0.3477, 0.691, 0.9593], ["Zr", 0.5483, 0.8907, 0.6838], ["O", 0.3915, 0.8397, 0.7153], ["O", 0.3968, 0.5567, 0.8983], ["O", 0.858, 0.1881, 0.6611], ["Zr", 0.3037, 0.8178, 0.9298], ["O", 0.1627, 0.8997, 0.7771], ["O", 0.683, 0.8789, 0.7681], ["O", 0.4324, 0.5783, 0.7566], ["O", 0.5185, 0.0381, 0.6598], ["O", 0.477, 0.0057, 0.9568], ["Zr", 0.946, 0.2752, 0.8054], ["O", 0.0846, 0.0497, 0.6651], ["Zr", 0.6822, 0.1679, 0.7408], ["Zr", 0.2942, 0.9765, 0.8622], ["Zr", 0.9777, 0.4962, 0.9038], ["Zr", 0.3335, 0.5272, 0.6869], ["O", 0.6031, 0.3411, 0.8321], ["O", 0.536, 0.3412, 0.904], ["O", 0.4985, 0.8343, 0.9129], ["O", 0.9264, 0.6728, 0.7788], ["Zr", 0.869, 0.009, 0.7441], ["Zr", 0.2463, 0.1345, 0.7777], ["O", 0.3696, 0.7162, 0.662], ["O", 0.5824, 0.0896, 0.895], ["O", 0.7717, 0.0051, 0.9045], ["O", 0.6551, 0.8203, 0.9624], ["Zr", 0.0745, 0.0925, 0.8587], ["O", 0.168, 0.9103, 0.7146], ["O", 0.1724, 0.3807, 0.6602], ["O", 0.6538, 0.3208, 0.6622], ["O", 0.8952, 0.9053, 0.7872], ["O", 0.6776, 0.2914, 0.7719], ["O", 0.3517, 0.1997, 0.738], ["O", 0.8389, 0.3347, 0.7139], ["O", 0.6832, 0.8445, 0.6617], ["Zr", 0.5035, 0.1663, 0.9292], ["O", 0.1314, 0.3284, 0.9593], ["O", 0.5133, 0.5125, 0.9587], ["O", 0.3317, 0.161, 0.956], ["O", 0.643, 0.3281, 0.9569], ["O", 0.9627, 0.4853, 0.6629], ["Zr", 0.1883, 0.7418, 0.6971], ["O", 0.3852, 0.4554, 0.8382], ["Zr", 0.8348, 0.7251, 0.8765], ["Zr", 0.3391, 0.9031, 0.7925], ["Zr", 0.4958, 0.7897, 0.7496], ["O", 0.9494, 0.8615, 0.9111], ["O", 0.6856, 0.7036, 0.9154], ["Zr", 0.3339, 0.528, 0.7985], ["O", 0.6281, 0.5951, 0.864], ["O", 0.1331, 0.6397, 0.9233], ["O", 0.6188, 0.4952, 0.777], ["O", 0.0143, 0.1727, 0.7109], ["O", 0.3165, 0.1715, 0.8606], ["O", 0.8697, 0.8976, 0.8463], ["O", 0.8124, 0.6422, 0.6627], ["Si", 0.5201, 0.177, 0.6756], ["Zr", 0.1499, 0.0227, 0.9324], ["O", 0.8348, 0.3633, 0.8157], ["Zr", 0.4806, 0.6594, 0.8601], ["Zr", 0.994, 0.3206, 0.6887], ["O", 0.4071, 0.1237, 0.793], ["O", 0.5088, 0.5456, 0.6621], ["O", 0.0834, 0.8935, 0.8613]]}, "structure_after_r2scan": {"lattice_angstrom": [[9.567, 5.524, 0.0], [-9.567, 5.524, 0.0], [0.0, 0.0, 45.134]], "sites_fractional": [["Ga", 0.0002, 0.4996, 0.6227], ["Ga", 0.1681, 0.8318, 0.6211], ["Ga", 0.0148, 0.0087, 0.6267], ["Ga", 0.1702, 0.3397, 0.6203], ["Ga", 0.3381, 0.6734, 0.6214], ["Ga", 0.3367, 0.1683, 0.6242], ["Ga", 0.5041, 0.5061, 0.622], ["Ga", 0.6765, 0.8375, 0.6205], ["Ga", 0.5034, 0.0051, 0.6176], ["Ga", 0.67, 0.3355, 0.6202], ["Ga", 0.8366, 0.6668, 0.6219], ["Ga", 0.8391, 0.1697, 0.6214], ["N", 0.1677, 0.6641, 0.6072], ["N", 0.3338, 0.0026, 0.6074], ["N", 0.1752, 0.1733, 0.6085], ["N", 0.3388, 0.507, 0.6072], ["N", 0.5075, 0.8389, 0.6072], ["N", 0.5016, 0.336, 0.6085], ["N", 0.6719, 0.6692, 0.6071], ["N", 0.8452, 0.0041, 0.6086], ["N", 0.6723, 0.1706, 0.6063], ["N", 0.8357, 0.5013, 0.6073], ["N", 0.0021, 0.8368, 0.609], ["N", 0.0028, 0.3371, 0.6066], ["Ga", 0.1663, 0.6655, 0.5642], ["Ga", 0.3324, 0.0007, 0.564], ["Ga", 0.1676, 0.1669, 0.565], ["Ga", 0.3341, 0.5009, 0.5642], ["Ga", 0.5009, 0.8333, 0.5638], ["Ga", 0.4993, 0.3334, 0.5647], ["Ga", 0.6673, 0.6666, 0.5641], ["Ga", 0.8363, 0.001, 0.565], ["Ga", 0.6685, 0.1679, 0.5635], ["Ga", 0.8342, 0.5005, 0.5641], ["Ga", 0.9997, 0.8345, 0.5652], ["Ga", 0.0004, 0.3343, 0.564], ["N", 0.0, 0.5, 0.5499], ["N", 0.1667, 0.8333, 0.5499], ["N", 0.0, 0.0, 0.5499], ["N", 0.1667, 0.3333, 0.5499], ["N", 0.3333, 0.6667, 0.5499], ["N", 0.3333, 0.1667, 0.5499], ["N", 0.5, 0.5, 0.5499], ["N", 0.6667, 0.8333, 0.5499], ["N", 0.5, 0.0, 0.5499], ["N", 0.6667, 0.3333, 0.5499], ["N", 0.8333, 0.6667, 0.5499], ["N", 0.8333, 0.1667, 0.5499], ["Ga", 0.0, 0.5, 0.5066], ["Ga", 0.1667, 0.8333, 0.5066], ["Ga", 0.0, 0.0, 0.5066], ["Ga", 0.1667, 0.3333, 0.5066], ["Ga", 0.3333, 0.6667, 0.5066], ["Ga", 0.3333, 0.1667, 0.5066], ["Ga", 0.5, 0.5, 0.5066], ["Ga", 0.6667, 0.8333, 0.5066], ["Ga", 0.5, 0.0, 0.5066], ["Ga", 0.6667, 0.3333, 0.5066], ["Ga", 0.8333, 0.6667, 0.5066], ["Ga", 0.8333, 0.1667, 0.5066], ["N", 0.1667, 0.6667, 0.4924], ["N", 0.3333, 1.0, 0.4924], ["N", 0.1667, 0.1667, 0.4924], ["N", 0.3333, 0.5, 0.4924], ["N", 0.5, 0.8333, 0.4924], ["N", 0.5, 0.3333, 0.4924], ["N", 0.6667, 0.6667, 0.4924], ["N", 0.8333, 1.0, 0.4924], ["N", 0.6667, 0.1667, 0.4924], ["N", 0.8333, 0.5, 0.4924], ["N", 0.0, 0.8333, 0.4924], ["N", 1.0, 0.3333, 0.4924], ["Ga", 0.1667, 0.6667, 0.449], ["Ga", 0.3333, 1.0, 0.449], ["Ga", 0.1667, 0.1667, 0.449], ["Ga", 0.3333, 0.5, 0.449], ["Ga", 0.5, 0.8333, 0.449], ["Ga", 0.5, 0.3333, 0.449], ["Ga", 0.6667, 0.6667, 0.449], ["Ga", 0.8333, 1.0, 0.449], ["Ga", 0.6667, 0.1667, 0.449], ["Ga", 0.8333, 0.5, 0.449], ["Ga", 0.0, 0.8333, 0.449], ["Ga", 1.0, 0.3333, 0.449], ["N", 0.0, 0.5, 0.4348], ["N", 0.1667, 0.8333, 0.4348], ["N", 0.0, 0.0, 0.4348], ["N", 0.1667, 0.3333, 0.4348], ["N", 0.3333, 0.6667, 0.4348], ["N", 0.3333, 0.1667, 0.4348], ["N", 0.5, 0.5, 0.4348], ["N", 0.6667, 0.8333, 0.4348], ["N", 0.5, 0.0, 0.4348], ["N", 0.6667, 0.3333, 0.4348], ["N", 0.8333, 0.6667, 0.4348], ["N", 0.8333, 0.1667, 0.4348], ["Ga", 0.0, 0.5, 0.3915], ["Ga", 0.1667, 0.8333, 0.3915], ["Ga", 0.0, 0.0, 0.3915], ["Ga", 0.1667, 0.3333, 0.3915], ["Ga", 0.3333, 0.6667, 0.3915], ["Ga", 0.3333, 0.1667, 0.3915], ["Ga", 0.5, 0.5, 0.3915], ["Ga", 0.6667, 0.8333, 0.3915], ["Ga", 0.5, 0.0, 0.3915], ["Ga", 0.6667, 0.3333, 0.3915], ["Ga", 0.8333, 0.6667, 0.3915], ["Ga", 0.8333, 0.1667, 0.3915], ["N", 0.1667, 0.6667, 0.3773], ["N", 0.3333, 1.0, 0.3773], ["N", 0.1667, 0.1667, 0.3773], ["N", 0.3333, 0.5, 0.3773], ["N", 0.5, 0.8333, 0.3773], ["N", 0.5, 0.3333, 0.3773], ["N", 0.6667, 0.6667, 0.3773], ["N", 0.8333, 1.0, 0.3773], ["N", 0.6667, 0.1667, 0.3773], ["N", 0.8333, 0.5, 0.3773], ["N", 0.0, 0.8333, 0.3773], ["N", 1.0, 0.3333, 0.3773], ["H", 0.3333, 1.0, 0.3547], ["H", 0.1667, 0.1667, 0.3547], ["H", 0.3333, 0.5, 0.3547], ["H", 0.5, 0.8333, 0.3547], ["H", 0.6667, 0.6667, 0.3547], ["H", 0.6667, 0.1667, 0.3547], ["H", 0.8333, 0.5, 0.3547], ["H", 0.0, 0.8333, 0.3547], ["H", 1.0, 0.3333, 0.3547], ["Ga", 0.9909, 0.4882, 0.9988], ["Ga", 0.1629, 0.8318, 0.9984], ["Ga", 0.9977, 0.9974, 0.0025], ["Ga", 0.1621, 0.33, 0.9996], ["Ga", 0.3292, 0.6651, 0.0004], ["Ga", 0.3316, 0.1631, 0.9978], ["Ga", 0.4995, 0.4972, 0.0005], ["Ga", 0.6614, 0.8282, 0.0029], ["Ga", 0.4948, 0.9963, 0.9978], ["Ga", 0.6651, 0.3294, 0.9986], ["Ga", 0.831, 0.6618, 0.0016], ["Ga", 0.8313, 0.1589, 0.0007], ["N", 0.1587, 0.6609, 0.0123], ["N", 0.3303, 0.9976, 0.0136], ["N", 0.1676, 0.1657, 0.0136], ["N", 0.3314, 0.4979, 0.0132], ["N", 0.4952, 0.8326, 0.0145], ["N", 0.4975, 0.3289, 0.0132], ["N", 0.6639, 0.6623, 0.0154], ["N", 0.8299, 0.9942, 0.0156], ["N", 0.6638, 0.162, 0.0125], ["N", 0.8293, 0.4928, 0.0144], ["N", 0.9982, 0.8297, 0.0145], ["N", 0.9962, 0.3273, 0.0154], ["Ga", 0.1648, 0.6658, 0.0566], ["Ga", 0.3331, 1.0, 0.0567], ["Ga", 0.168, 0.1674, 0.0571], ["Ga", 0.333, 0.4997, 0.0571], ["Ga", 0.499, 0.8341, 0.0576], ["Ga", 0.4996, 0.3323, 0.0569], ["Ga", 0.6664, 0.6659, 0.0581], ["Ga", 0.8331, 0.9999, 0.0583], ["Ga", 0.666, 0.166, 0.0566], ["Ga", 0.8329, 0.4983, 0.0573], ["Ga", 0.0003, 0.8326, 0.0576], ["Ga", 0.9997, 0.3329, 0.0577], ["N", 0.0, 0.5, 0.0717], ["N", 0.1667, 0.8333, 0.0717], ["N", 0.0, 0.0, 0.0717], ["N", 0.1667, 0.3333, 0.0717], ["N", 0.3333, 0.6667, 0.0717], ["N", 0.3333, 0.1667, 0.0717], ["N", 0.5, 0.5, 0.0717], ["N", 0.6667, 0.8333, 0.0717], ["N", 0.5, 0.0, 0.0717], ["N", 0.6667, 0.3333, 0.0717], ["N", 0.8333, 0.6667, 0.0717], ["N", 0.8333, 0.1667, 0.0717], ["Ga", 0.0, 0.5, 0.1151], ["Ga", 0.1667, 0.8333, 0.1151], ["Ga", 0.0, 0.0, 0.1151], ["Ga", 0.1667, 0.3333, 0.1151], ["Ga", 0.3333, 0.6667, 0.1151], ["Ga", 0.3333, 0.1667, 0.1151], ["Ga", 0.5, 0.5, 0.1151], ["Ga", 0.6667, 0.8333, 0.1151], ["Ga", 0.5, 0.0, 0.1151], ["Ga", 0.6667, 0.3333, 0.1151], ["Ga", 0.8333, 0.6667, 0.1151], ["Ga", 0.8333, 0.1667, 0.1151], ["N", 0.1667, 0.6667, 0.1293], ["N", 0.3333, 1.0, 0.1293], ["N", 0.1667, 0.1667, 0.1293], ["N", 0.3333, 0.5, 0.1293], ["N", 0.5, 0.8333, 0.1293], ["N", 0.5, 0.3333, 0.1293], ["N", 0.6667, 0.6667, 0.1293], ["N", 0.8333, 1.0, 0.1293], ["N", 0.6667, 0.1667, 0.1293], ["N", 0.8333, 0.5, 0.1293], ["N", 0.0, 0.8333, 0.1293], ["N", 1.0, 0.3333, 0.1293], ["Ga", 0.1667, 0.6667, 0.1726], ["Ga", 0.3333, 1.0, 0.1726], ["Ga", 0.1667, 0.1667, 0.1726], ["Ga", 0.3333, 0.5, 0.1726], ["Ga", 0.5, 0.8333, 0.1726], ["Ga", 0.5, 0.3333, 0.1726], ["Ga", 0.6667, 0.6667, 0.1726], ["Ga", 0.8333, 1.0, 0.1726], ["Ga", 0.6667, 0.1667, 0.1726], ["Ga", 0.8333, 0.5, 0.1726], ["Ga", 0.0, 0.8333, 0.1726], ["Ga", 1.0, 0.3333, 0.1726], ["N", 0.0, 0.5, 0.1868], ["N", 0.1667, 0.8333, 0.1868], ["N", 0.0, 0.0, 0.1868], ["N", 0.1667, 0.3333, 0.1868], ["N", 0.3333, 0.6667, 0.1868], ["N", 0.3333, 0.1667, 0.1868], ["N", 0.5, 0.5, 0.1868], ["N", 0.6667, 0.8333, 0.1868], ["N", 0.5, 0.0, 0.1868], ["N", 0.6667, 0.3333, 0.1868], ["N", 0.8333, 0.6667, 0.1868], ["N", 0.8333, 0.1667, 0.1868], ["Ga", 0.0, 0.5, 0.2302], ["Ga", 0.1667, 0.8333, 0.2302], ["Ga", 0.0, 0.0, 0.2302], ["Ga", 0.1667, 0.3333, 0.2302], ["Ga", 0.3333, 0.6667, 0.2302], ["Ga", 0.3333, 0.1667, 0.2302], ["Ga", 0.5, 0.5, 0.2302], ["Ga", 0.6667, 0.8333, 0.2302], ["Ga", 0.5, 0.0, 0.2302], ["Ga", 0.6667, 0.3333, 0.2302], ["Ga", 0.8333, 0.6667, 0.2302], ["Ga", 0.8333, 0.1667, 0.2302], ["N", 0.1667, 0.6667, 0.2444], ["N", 0.3333, 1.0, 0.2444], ["N", 0.1667, 0.1667, 0.2444], ["N", 0.3333, 0.5, 0.2444], ["N", 0.5, 0.8333, 0.2444], ["N", 0.5, 0.3333, 0.2444], ["N", 0.6667, 0.6667, 0.2444], ["N", 0.8333, 1.0, 0.2444], ["N", 0.6667, 0.1667, 0.2444], ["N", 0.8333, 0.5, 0.2444], ["N", 0.0, 0.8333, 0.2444], ["N", 1.0, 0.3333, 0.2444], ["H", 0.3333, 1.0, 0.267], ["H", 0.1667, 0.1667, 0.267], ["H", 0.3333, 0.5, 0.267], ["H", 0.5, 0.8333, 0.267], ["H", 0.6667, 0.6667, 0.267], ["H", 0.6667, 0.1667, 0.267], ["H", 0.8333, 0.5, 0.267], ["H", 0.0, 0.8333, 0.267], ["H", 1.0, 0.3333, 0.267], ["O", 0.8168, 0.633, 0.9619], ["O", 0.296, 0.6189, 0.8384], ["O", 0.3221, 0.3275, 0.7819], ["Zr", 0.9997, 0.7978, 0.7424], ["Si", 0.1956, 0.6713, 0.8518], ["Zr", 0.6059, 0.1634, 0.8113], ["O", 0.3382, 0.7141, 0.7798], ["O", 0.5235, 0.9834, 0.7678], ["Zr", 0.772, 0.4912, 0.801], ["O", 0.521, 0.6932, 0.7079], ["O", 0.0491, 0.5454, 0.8629], ["O", 0.3044, 0.9939, 0.9091], ["Zr", 0.4697, 0.4021, 0.7461], ["Zr", 0.7213, 0.8832, 0.8144], ["O", 0.9681, 0.311, 0.9123], ["O", 0.8553, 0.642, 0.835], ["O", 0.3741, 0.1637, 0.6661], ["Zr", 0.0033, 0.8239, 0.8137], ["O", 0.1277, 0.4172, 0.7931], ["O", 0.1756, 0.855, 0.9575], ["O", 0.8277, 0.5541, 0.901], ["O", 0.4411, 0.9802, 0.8317], ["O", 0.8367, 0.811, 0.7205], ["O", 0.6512, 0.4994, 0.7122], ["Zr", 0.4834, 0.6517, 0.9352], ["O", 0.9733, 0.6314, 0.716], ["O", 0.9484, 0.4213, 0.9599], ["Si", 0.981, 0.2977, 0.9478], ["Zr", 0.6858, 0.6765, 0.6893], ["Zr", 0.815, 0.4752, 0.6924], ["O", 0.5483, 0.1528, 0.7094], ["O", 0.8639, 0.1602, 0.763], ["O", 0.7295, 0.0719, 0.8154], ["O", 0.281, 0.7825, 0.8788], ["O", 0.1244, 0.1301, 0.9016], ["O", 0.8563, 0.1442, 0.96], ["Zr", 0.6773, 0.5099, 0.9344], ["Zr", 0.1807, 0.125, 0.7035], ["Zr", 0.4834, 0.3609, 0.8606], ["O", 0.3107, 0.3496, 0.7084], ["O", 0.6807, 0.9779, 0.7186], ["O", 0.9946, 0.9912, 0.9615], ["Zr", 0.8175, 0.9149, 0.9345], ["O", 0.5497, 0.6994, 0.8154], ["Si", 0.6101, 0.9555, 0.8913], ["O", 0.0087, 0.1936, 0.8382], ["O", 0.1814, 0.7744, 0.8269], ["O", 0.1666, 0.5249, 0.7051], ["O", 0.1352, 0.0431, 0.8173], ["O", 0.0729, 0.0278, 0.7449], ["O", 0.1699, 0.8019, 0.66], ["O", 0.6, 0.8678, 0.8607], ["O", 0.3464, 0.6883, 0.9594], ["Zr", 0.5406, 0.8786, 0.6842], ["O", 0.3854, 0.8229, 0.7154], ["O", 0.3945, 0.5504, 0.899], ["O", 0.8567, 0.182, 0.6611], ["Zr", 0.2998, 0.8109, 0.9298], ["O", 0.1608, 0.8865, 0.7769], ["O", 0.6815, 0.8646, 0.7686], ["O", 0.4328, 0.5651, 0.7568], ["O", 0.5172, 0.0287, 0.6596], ["O", 0.4773, 0.0031, 0.9567], ["Zr", 0.9435, 0.2624, 0.8047], ["O", 0.0828, 0.0421, 0.665], ["Zr", 0.6803, 0.1539, 0.7407], ["Zr", 0.2939, 0.9674, 0.8621], ["Zr", 0.9746, 0.49, 0.9037], ["Zr", 0.3314, 0.5167, 0.6876], ["O", 0.6018, 0.3279, 0.8326], ["O", 0.5354, 0.3356, 0.9042], ["O", 0.4961, 0.8289, 0.9131], ["O", 0.9277, 0.6579, 0.7795], ["Zr", 0.8664, 0.9928, 0.7444], ["Zr", 0.2448, 0.1203, 0.7773], ["O", 0.363, 0.7043, 0.6623], ["O", 0.5676, 0.0774, 0.8929], ["O", 0.7661, 0.0059, 0.9035], ["O", 0.6552, 0.8194, 0.9623], ["Zr", 0.0721, 0.0798, 0.8587], ["O", 0.1647, 0.8906, 0.7156], ["O", 0.1706, 0.3721, 0.6604], ["O", 0.6524, 0.3116, 0.662], ["O", 0.8966, 0.8908, 0.786], ["O", 0.6761, 0.2741, 0.7724], ["O", 0.3497, 0.1879, 0.7378], ["O", 0.835, 0.3227, 0.7139], ["O", 0.6773, 0.8344, 0.6619], ["Zr", 0.4973, 0.16, 0.9292], ["O", 0.1321, 0.3274, 0.9596], ["O", 0.5119, 0.5093, 0.9589], ["O", 0.3279, 0.1551, 0.9558], ["O", 0.6391, 0.3225, 0.9568], ["O", 0.9642, 0.481, 0.6635], ["Zr", 0.181, 0.727, 0.6966], ["O", 0.3838, 0.4444, 0.8385], ["Zr", 0.83, 0.7183, 0.8768], ["Zr", 0.337, 0.8895, 0.7921], ["Zr", 0.4943, 0.7776, 0.7497], ["O", 0.9438, 0.8629, 0.9104], ["O", 0.6832, 0.7013, 0.9155], ["Zr", 0.3312, 0.5133, 0.7983], ["O", 0.6248, 0.5839, 0.8648], ["O", 0.1294, 0.6338, 0.9232], ["O", 0.6193, 0.479, 0.777], ["O", 0.012, 0.1628, 0.7111], ["O", 0.3156, 0.1612, 0.861], ["O", 0.8691, 0.8881, 0.8458], ["O", 0.8079, 0.6322, 0.6627], ["Si", 0.5187, 0.1676, 0.6755], ["Zr", 0.1454, 0.0161, 0.9318], ["O", 0.8351, 0.3517, 0.8162], ["Zr", 0.4758, 0.6473, 0.8602], ["Zr", 0.993, 0.3122, 0.6891], ["O", 0.4061, 0.1099, 0.7924], ["O", 0.5039, 0.5354, 0.6621], ["O", 0.0833, 0.8826, 0.862]]}, "definitions": "The barrier for holes is the channel's valence edge less the insulator's, and that for electrons is the insulator's conduction edge less the channel's. By our own rule, the glass's valence edge passes over one filled level for every 20 anions, which in oxides usually puts it 0.2 to 0.7 eV under the highest, and with nitrogen can put it further. Its conduction edge passes over up to as many empty levels that are spread over fewer than ten atoms.", "run_times": ["r²SCAN and HSE06 on the channel's crystal (4 atoms): 11 s on 16 vCPUs (Intel Xeon).", "melt, quench and vibrations of the glass with PET-MAD, 6 runs (99 atoms): 1,009 to 1,249 s each on 4 vCPUs (Intel Xeon).", "r²SCAN relaxation of the glass in the DFT code, 6 runs (99 atoms): 98 to 351 s each on 16 vCPUs (AMD EPYC, Intel Xeon).", "levels of the glass in the DFT code, once with HSE06 and twice with dielectric-dependent PBE0, 6 runs (99 atoms): 183 to 368 s each on 16 vCPUs (AMD EPYC).", "melt and quench of the insulator on the channel with PET-MAD, 10 runs (285 atoms): 648 to 1,609 s each on 16 vCPUs (AMD EPYC, Intel Xeon).", "r²SCAN relaxation of the stack in the DFT code, 10 runs (375 atoms): 331 to 1,126 s each on 16 vCPUs (AMD EPYC, Intel Xeon)."]}